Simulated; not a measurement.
{"film": "amorphous SnO₂", "atoms_in_a_cell": {"Sn": 52, "O": 104}, "method": "Plane-wave PAW calculations in our DFT code, on periodic amorphous cells of 52 to 72 metal atoms, which a learned potential quenched and r²SCAN relaxed. The other methods are single points there, and the nuclei are at rest. DD-PBE0 has 1/ε∞ of exact exchange, and HISS is a double range-separated hybrid. DD-RSH-CAM has Thomas and Fermi's range here, counting any filled outer d shells, which isn't fitted to ε(q) as the published method's is. In the gaps that share is 0.259 and that range 1.27 Å⁻¹, while for ε∞ DD-PBE0's share is 1.11 over r²SCAN's ε∞ of the cell. The structures are from the one k-point (¼, ¼, ¼), and the levels and masses from a 2×2×2 mesh that includes Γ. Permittivities are by perturbation theory, with the field on a shifted 2×2×2 mesh in r²SCAN, and at that one k-point in DD-PBE0, which lowered a hybrid's ε∞ by 1% in a cell of InGaZnO₄. The middle of the smooth cutoff is at 540 eV, or 510 in the hybrids and 570 in TASK, and the ageing's trials were at 330.", "film's_making": "The film is modelled by 6 cubic and periodic cells of 156 atoms, with no surface and no hydrogen of their own. They're fully oxidised (Sn at +4), so no cation dopes them, and they have no carriers. A learned potential cooled each from a melt, at 30 K/ps from 1,900 to 700 K, at no pressure. r²SCAN relaxed the cells to zero pressure, though a cube keeps a shear stress, mostly of 1 to 2 GPa, and aged them: it put a vacancy (neutral, and +2) or a proton at each O, or a hydride beside each metal atom, relaxed, undid that and relaxed again, and kept forms that were over 0.04 eV lower with no O–O or metal–metal bond. A wider search can still find lower ones. A sputtered or ALD film isn't made so, and its structure may differ.", "definitions": "The gap is from the highest filled level to the lowest empty one. The former is a localised tail state, so it isn't a Tauc gap. An edge's zero is the electrostatic potential within 0.5 Å of the O nuclei, less the free atom's, as a mean. It depends on the PAW datasets, so only changes between films in one method mean anything. Those aren't band offsets, since the zero moves with O's neighbours, as a core level does. The mass is the mean of three at the conduction band's minimum, with no carriers. The ions' part is harmonic and at fixed strain, and one soft mode can raise it greatly, so a film's is its cells' median. A metal atom is bonded to each O within 2.6 Å for Sn. The number of atoms that a state is spread over is the inverse of the sum of their shares' squares. Bragg strength is the mean of the three largest |⟨exp(ik·r)⟩|², and crystal-like atoms are counted by Steinhardt's q₆, each for the more ordered of the cations and the anions. A cell that passed 0.35 or 25% was dropped.", "known_errors": "The following tests are of the same methods in amorphous In–Ga–Zn oxides, and not in this film. In one cell of InGaZnO₄, Γ alone gave gaps within 0.05 eV (1.1%) of this mesh's in r²SCAN, TASK, HSE06, PBE0, DD-RSH-CAM and G₀W₀, and finer meshes raised r²SCAN's ε∞ by 0.4%. G₀W₀'s gap there, at Γ, was 21% wider from HSE06 than from r²SCAN. Before any ageing, eight cells of InGaZnO₄ that were three times as large had mean gaps at Γ 11 ± 4% narrower in r²SCAN and 7 ± 2% in HSE06 than eight of 168 atoms (with standard errors). So the gap isn't converged in size, probably since a larger cell holds a deeper tail state. In r²SCAN those cells were 1.3 ± 0.8% denser, and their mean bonds 0.1 to 0.2% longer. For ten cells drawn at random across the films, r²SCAN in VASP (at 600 eV, with its own PAW datasets) gave gaps at Γ 1.2 to 2.7% narrower than our DFT code's, and pressures of 0.8 to 1.1 GPa, which our DFT code's stiffnesses turn into 0.8 to 1.2% more volume. With harder datasets, at 750 eV and Γ alone, one of them had −0.6 GPa.", "lab_check": "Measured amorphous oxides with Sn, Si or Mg were compared with the nearest of our films, or with a mean of two. Films with W, Al, Hf or any other added cation weren't checked, nor were any masses, edges or permittivities. Four densities, of In–Si and In–Sn oxides, were 7.2% off in r²SCAN (root mean square), and their changes by 60% of the measured ones, which misses our bars of 5 and 50%. In–Si's three were 5 to 9% too high and In–Sn's 4% too low, but they were measured in different ways. With no bar set, ours were 16 and 21% denser than an ALD Sn–Zn oxide and SnO₂ from solution. The peaks of nine In–O, Sn–O and Zn–O bond lengths were 0.8% off (root mean square), within our bar of 2%. Against six measured gaps of oxides with Sn or Mg, HSE06's were 17 to 45% too narrow (31% on average), which misses our bar of 15%, r²SCAN's 63% and TASK's 36%, while DD-RSH-CAM's were on average 18% too wide. HISS's and DD-PBE0's were 12 and 15% off, either way (root mean squares). No method gave the changes from film to film better than guessing none, though the papers' ways of reading a gap differ by about as much as their films do. A measured gap is an extrapolated onset, which leaves out the tail states that set these.", "cell": 1, "structure_in_r²SCAN": {"cube's_side_Å": 12.6788, "positions_Å": ["Sn 9.343 10.115 2.811", "Sn 1.922 8.978 1.114", "Sn 5.628 7.496 5.207", "Sn 3.415 9.424 3.859", "Sn 3.956 12.303 5.430", "Sn 12.121 6.843 12.323", "Sn 12.306 8.961 6.328", "Sn 3.425 11.337 9.968", "Sn 10.222 2.430 6.957", "Sn 6.153 8.891 1.668", "Sn 2.969 6.141 3.790", "Sn 5.546 1.012 11.504", "Sn 11.379 9.707 10.226", "Sn 0.776 7.533 9.007", "Sn 11.738 1.728 2.353", "Sn 0.944 11.942 3.114", "Sn 10.120 12.636 4.866", "Sn 12.389 11.838 12.337", "Sn 11.358 2.196 11.549", "Sn 5.836 12.135 8.113", "Sn 3.894 8.158 11.152", "Sn 0.758 1.196 5.859", "Sn 0.840 4.663 1.655", "Sn 4.553 6.053 8.363", "Sn 10.104 4.424 1.621", "Sn 6.255 8.863 8.372", "Sn 4.170 11.712 1.535", "Sn 8.909 11.915 11.993", "Sn 6.448 6.357 12.428", "Sn 9.026 8.711 12.096", "Sn 1.905 4.241 6.530", "Sn 1.853 4.285 10.644", "Sn 5.151 2.116 3.179", "Sn 11.539 4.856 9.322", "Sn 4.143 4.042 0.866", "Sn 9.611 7.290 8.292", "Sn 2.231 1.501 0.502", "Sn 2.759 1.548 8.566", "Sn 9.346 7.445 4.941", "Sn 0.217 11.438 8.313", "Sn 7.427 10.634 5.477", "Sn 12.043 7.350 3.060", "Sn 11.896 4.597 4.904", "Sn 5.390 3.750 10.321", "Sn 8.396 1.925 9.396", "Sn 7.420 4.819 6.943", "Sn 6.806 5.308 3.241", "Sn 8.945 5.114 11.092", "Sn 8.599 2.719 4.237", "Sn 9.017 11.922 8.304", "Sn 3.046 9.167 7.460", "Sn 7.291 12.578 2.003", "O 7.231 0.395 12.632", "O 2.689 8.078 9.392", "O 8.847 1.362 5.687", "O 4.638 5.656 12.591", "O 7.237 1.694 3.133", "O 12.209 12.513 1.626", "O 9.412 5.419 9.175", "O 10.767 6.157 4.233", "O 8.704 4.767 0.335", "O 0.322 5.472 6.287", "O 1.361 8.099 7.070", "O 4.615 7.926 7.458", "O 2.454 2.259 6.653", "O 7.160 3.983 5.048", "O 10.810 2.699 0.744", "O 2.865 5.653 7.528", "O 7.976 10.231 11.510", "O 0.265 7.850 1.333", "O 8.535 12.646 10.191", "O 5.389 0.556 1.987", "O 10.132 3.655 5.362", "O 4.124 11.355 3.607", "O 3.560 7.753 5.111", "O 2.462 7.706 12.366", "O 11.391 0.899 6.150", "O 10.540 7.871 0.235", "O 0.116 11.200 10.390", "O 5.333 12.226 10.109", "O 10.354 8.352 6.532", "O 4.014 0.163 7.499", "O 0.805 2.638 1.632", "O 0.887 5.331 12.408", "O 8.440 3.272 7.774", "O 12.630 8.141 10.849", "O 0.885 0.565 7.803", "O 6.890 4.925 11.050", "O 7.413 0.641 8.019", "O 0.673 5.719 3.417", "O 1.895 3.297 8.922", "O 8.129 7.022 11.589", "O 5.051 6.079 3.835", "O 11.606 5.714 1.419", "O 9.652 3.046 10.649", "O 7.674 7.579 8.531", "O 5.616 8.229 12.509", "O 5.318 7.456 9.886", "O 3.794 5.048 10.141", "O 11.573 6.721 8.429", "O 1.050 10.583 0.343", "O 10.965 5.536 11.225", "O 5.947 4.521 8.495", "O 8.192 9.078 1.444", "O 3.773 9.759 1.524", "O 12.506 3.405 10.573", "O 9.820 8.515 9.999", "O 12.391 9.264 8.499", "O 2.691 7.831 2.725", "O 5.245 2.901 12.244", "O 6.106 10.908 1.457", "O 4.596 1.438 4.875", "O 3.368 10.280 5.805", "O 9.993 1.118 8.451", "O 7.516 6.807 4.386", "O 10.792 11.131 3.785", "O 6.824 2.254 10.446", "O 3.876 0.234 12.476", "O 8.954 6.160 6.608", "O 4.727 10.283 8.522", "O 2.141 10.671 8.489", "O 4.360 2.101 9.782", "O 11.545 3.569 7.861", "O 0.463 3.073 5.301", "O 1.989 12.563 4.933", "O 3.738 10.106 11.396", "O 2.346 12.668 1.865", "O 2.587 3.279 12.235", "O 6.540 9.000 6.267", "O 8.630 4.325 2.954", "O 5.508 8.901 3.589", "O 2.925 4.532 4.852", "O 9.111 11.447 6.298", "O 9.067 11.751 1.373", "O 12.574 10.912 6.390", "O 5.888 6.054 6.600", "O 10.754 11.136 8.803", "O 10.673 10.527 11.985", "O 12.608 0.777 3.917", "O 7.955 11.611 3.721", "O 10.700 0.367 11.844", "O 0.774 5.662 9.688", "O 1.558 10.097 3.084", "O 3.544 2.412 1.882", "O 0.129 8.331 4.570", "O 5.660 3.883 2.347", "O 8.494 9.269 4.498", "O 7.348 10.651 8.251", "O 10.299 8.332 3.131", "O 0.542 1.047 12.090", "O 9.963 1.367 3.291", "O 11.496 3.695 3.015", "O 2.781 5.071 1.985", "O 2.373 0.275 10.053", "O 6.771 6.690 1.705", "O 5.906 11.778 6.053"], "greatest_shear_stress_from_being_held_cubic_GPa": 1.8}, "network_in_r²SCAN": {"percent_of_atoms_by_their_number_of_bonds": {"Sn": {"5": 23, "6": 73, "7": 4}, "O": {"2": 16, "3": 77, "4": 7}}, "bonds'_quartiles_Å": {"Sn–O": [2.018, 2.07, 2.125]}, "percent_of_linked_polyhedra_that_share": {"a corner": 71, "an edge": 27, "a face": 2}, "radius_of_a_cell's_widest_void_to_the_nuclei_Å": 2.6, "Bragg_strength": 0.2, "percent_of_crystal-like_atoms": 6, "mean_Bader_charges_e": {"Sn": 2.57, "O": -1.28}}, "edge_states_in_HSE06": {"highest_filled": {"atoms_that_it_is_spread_over": 5, "percent_on": {"Sn": 3, "O": 97}}, "lowest_empty": {"atoms_that_it_is_spread_over": 137, "percent_on": {"Sn": 44, "O": 56}}}, "warnings_on_these_values": ["DD-PBE0's ε∞: coarse_field_mesh"], "values": {"gap, in eV": {"r²SCAN": 0.97, "TASK": 1.75, "HSE06": 1.98, "HISS": 2.97, "DD-PBE0": 2.77, "DD-RSH-CAM": 3.56}, "valence edge against a reference at the O atoms, in eV": {"r²SCAN": -9.99, "TASK": -10.48, "HSE06": -10.76, "HISS": -11.82, "DD-PBE0": -11.24, "DD-RSH-CAM": -12.02}, "conduction edge against a reference at the O atoms, in eV": {"r²SCAN": -9.02, "TASK": -8.73, "HSE06": -8.78, "HISS": -8.85, "DD-PBE0": -8.47, "DD-RSH-CAM": -8.46}, "electron's effective mass, in m₀": {"r²SCAN": 0.228, "TASK": 0.27, "HSE06": 0.241}, "optical permittivity ε∞": {"r²SCAN": 4.25, "DD-PBE0": 3.85}, "ions' part of the static permittivity": {"r²SCAN": 9.7}, "density, in g/cm³": {"r²SCAN": 6.38}, "mean Sn–O bond, in Å": {"r²SCAN": 2.084}, "mean number of bonds of Sn": {"r²SCAN": 5.81}, "mean number of bonds of O": {"r²SCAN": 2.9}}, "ageing_in_r²SCAN": {"trials": 560, "distinct_lower_forms_found,_summed_over_their_rounds": 2, "lower_forms_taken": 1, "each_cell's_fall_in_energy_eV": [0.08], "like_trials_afterwards_at_random_sites": 24, "falls_of_over_0.04_eV_in_those": []}, "note_on_the_runs": "A run of the ageing, or of its test, holds up to about 50 relaxations, of which only the longest gives the steps and atoms below. A figure in a warning there is one run's.", "run_times": ["anneals by molecular dynamics, and relaxations with a learned potential, and not DFT, 3 runs (156 atoms): 68 to 563 s each on one shared H100.", "r²SCAN relaxation of the atoms and the volume, in our DFT code, 2 runs (156 atoms): 53 to 61 s each on 16 vCPUs (AMD EPYC, Intel Xeon).", "rough r²SCAN relaxations that age the cell, in our DFT code, 188 runs (155 to 157 atoms): 125 to 1,462 s each on 8 vCPUs (AMD EPYC, Intel Xeon).", "r²SCAN relaxations of the ageing's lower forms, in our DFT code (156 atoms): 56 s on 16 vCPUs (AMD EPYC).", "permittivities by perturbation theory, in r²SCAN and then DD-PBE0, in our DFT code (156 atoms): 93 s on one H100.", "single points in r²SCAN, TASK, HSE06, HISS, DD-PBE0, DD-RSH-CAM, with the search for lower states, in our DFT code (156 atoms): 183 s on one H100.", "effective masses by perturbation theory, in r²SCAN, TASK and HSE06, in our DFT code (156 atoms): 20 s on one H100.", "r²SCAN relaxations that test the cell's ageing, in our DFT code (156 atoms): 1,779 s on 16 vCPUs (AMD EPYC)."]}